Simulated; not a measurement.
{"step": "Al(CH3)BrCl* → Al(CH3)Br* + Cl*", "face": "Al₃Sc(111)", "about": "Part of a network of reactions for the thermal atomic layer deposition of Al3Sc on itself. The slab was cut from the crystal at rev-vdW-DF2's lattice (a = 4.094 Å), and is 7.3 Å thick, with its lowest 50% of atoms held and Al and Sc outermost. In rev-vdW-DF2 it had the lowest surface energy of 9 endings of 5 low-index faces that aren't polar, each in its smallest cell, at chemical potentials midway between those of the film's equilibria with its two neighbouring solids. In rev-vdW-DF2's tests of this slab with Cl, CO and an adatom, a finer k-mesh than the energies' moved an energy of adsorption by up to 0.03 eV (2.3%), a wider cell (where the site was the same) by 0.04 eV (2.8%), and more held layers by 0.11 eV (7.6%), where the percentages are of those energies' mean size.", "method": "Plane-wave PAW DFT in our DFT code. rev-vdW-DF2 made the structures and vibrations, from starts that learned potentials proposed, and r²SCAN+rVV10, optB88-vdW and RPBE are single points on those structures. optB88-vdW is close kin to rev-vdW-DF2, so their agreement shows little, and RPBE has no dispersion, so it binds large fragments too weakly. A star marks what is adsorbed. Each fragment is alone in its cell on a clean face, where a film that grows is crowded and rough. Energies are electronic, with no zero-point energy unless they say so. The slab is Al48Sc16, with its lowest 32 atoms held, in a cell of 1.16 nm² by 25 Å, with a dipole correction. Its k-mesh is 2×2 shifted for structures and 3×3 shifted for energies, which are extrapolated from a Gaussian smearing of 0.2 eV. Each energy had a search for lower electronic states. rev-vdW-DF2's also tested for a magnet, and the other methods have spin only where it found one. Wavenumbers are with the slab held still, so by the reduced mass the stretch of a bond to one of its atoms is too low, by up to about half where that atom is much the lighter. Reactants and products are each at their lowest found, and apart, from runs that aren't among those timed here. Free molecules and solids were relaxed in rev-vdW-DF2 too, in cells and meshes of their own, and each method has one cutoff for them and the slab. Atoms count as bonded within 1.22 times the sum of their covalent radii plus 0.1 Å, and hollows of different stacking aren't told apart.", "search": "The learned potential PET-MAD began 18 scans and 40 guesses with the bonds half made, and refined the lowest, which it also tried at 24 other places. Another learned potential climbed from 32 copies of the lowest tops. DFT tried 4 of the lowest paths, and a lower one may exist. Moves between sites and conformers are taken to be faster than the step. One calculator jumped between all these structures, which is the likely cause of any warning on its trajectory's energy.", "known_errors": ["Against 15 barriers of small molecules on Ru, Rh, Ir and NiAl, derived from measurements (three are those of functionals that match molecular beams, one of them RPBE), the mean absolute error was 0.41 eV (46% of the mean size) in rev-vdW-DF2, 0.50 (55%) in r²SCAN+rVV10, 0.35 (39%) in optB88-vdW and 0.16 (18%) in RPBE. On average rev-vdW-DF2 put the 7 from the gas 0.56 eV (77%) too low, the 5 splittings on the surface 0.29 eV (31%) too low and the 3 recombinations 0.28 eV (22%) too high. In rev-vdW-DF2, 29 differences between them of over 0.2 eV (0.87 on average) were 58% off, and 86% had the right sign. So rev-vdW-DF2 missed our pass mark (0.2 eV and 25%, with differences under 50% off and 85% right in sign). RPBE met it. Trends between faces are barely tested. No measured case had a halogen, a precursor or a large ligand, or was on Mo or a silicide.", "In all 26 whole reactions that were checked against tabulated enthalpies (of metal halides, carbonyls and RuO₄), all four methods put the way from the gaseous precursor to the film too far uphill, by a mean 1.6 to 1.9 eV a molecule (47% to 57% of the mean size). Their spread doesn't show this error, and how it's shared among the steps is unknown.", "A random 162 steps were searched again on PET-MAD alone, about three times as hard and from another seed. In rev-vdW-DF2 its top was over 0.1 eV lower (about 14% of a typical barrier) in 24, and that much higher in 11. Only 10 of the lower ones were converged saddles that lead to the products, and those were at most 0.5 eV lower.", "As a test of the program alone, VASP made r²SCAN+rVV10 single points on the same structures for 1099 steps of smaller fragments without spin. Its barriers differed from our DFT code's by a mean 0.004 eV (0.6% of their mean size), and by at most 0.03."], "outcome": "The top is a saddle that was converged on DFT's forces, with a negative curvature along its mode. DFT relaxations from its two sides gave the structures before and after it. Those could stop at 0.05 eV/Å, so either may be a shelf and no true minimum.", "top_above_the_reactants_eV": {"rev-vdW-DF2": 0.15, "r²SCAN+rVV10": 0.19, "optB88-vdW": 0.16, "RPBE": 0.18, "range": "0.04 eV, 24% of their mean size (0.04 eV without RPBE)"}, "top_above_the_free_molecule_eV": {"rev-vdW-DF2": -1.71, "r²SCAN+rVV10": -1.73, "optB88-vdW": -1.73, "RPBE": -0.73, "range": "1.00 eV, 68% of their mean size (0.02 eV without RPBE)", "signs": "agree"}, "reaction_energy_eV": {"rev-vdW-DF2": -0.12, "r²SCAN+rVV10": -0.14, "optB88-vdW": -0.1, "RPBE": -0.14, "range": "0.04 eV, 32% of their mean size (0.04 eV without RPBE)", "signs": "agree"}, "rates": {"about": "By transition-state theory, at kT/h over the highest in free energy of the top and the two sides, with no tunnelling, diffusion or count of equivalent paths. Where two fragments meet, a constant is per site, and is to be multiplied by both coverages. The adsorbate's atoms vibrate harmonically on a rigid slab, with imaginary modes and those under 50 cm⁻¹ raised to that, which understates the entropy of what is loosely bound.", "°C": [200, 300, 400], "forward": {"rev-vdW-DF2_zero_point_change_to_the_top_eV": -0.01, "rev-vdW-DF2_prefactor_over_the_top_at_300_°C_per_s": "2.2e+12", "log10_rate_constant_per_s": {"rev-vdW-DF2": [10.9, 11.2, 11.3], "r²SCAN+rVV10": [10.4, 10.8, 11.0], "optB88-vdW": [10.8, 11.0, 11.3], "RPBE": [10.5, 10.8, 11.1], "range": [0.5, 0.4, 0.3], "range_without_RPBE": [0.5, 0.4, 0.3]}}, "backward": {"rev-vdW-DF2_zero_point_change_to_the_top_eV": 0.0, "rev-vdW-DF2_prefactor_over_the_top_at_300_°C_per_s": "1.6e+12", "log10_rate_constant_per_s": {"rev-vdW-DF2": [9.4, 9.9, 10.2], "r²SCAN+rVV10": [8.7, 9.3, 9.7], "optB88-vdW": [9.5, 9.9, 10.3], "RPBE": [8.8, 9.4, 9.8], "range": [0.8, 0.6, 0.6], "range_without_RPBE": [0.8, 0.6, 0.6]}}, "from_the_gas": {"about": "Of an ideal gas that is trapped at every collision, and then either leaves or takes this step, on 15 sites a nm².", "collisions_per_site_and_s_at_10_Pa": [6400.0, 5800.0, 5400.0], "log10_chance_per_collision": {"rev-vdW-DF2": [0.0, 0.0, 0.0], "r²SCAN+rVV10": [0.0, 0.0, 0.0], "optB88-vdW": [0.0, 0.0, 0.0], "RPBE": [0.0, 0.0, -0.2], "range": [0.0, 0.0, 0.2], "range_without_RPBE": [0.0, 0.0, 0.0]}}}, "in_rev-vdW-DF2": {"apart": {"Al(CH3)BrCl*": "Al to 2 Al and 1 Sc; Br to 1 Al and 1 Sc; Cl to 1 Sc", "Al(CH3)Br*": "Al to 2 Al and 1 Sc; Br to 1 Sc", "Cl*": "Cl to 1 Al and 1 Sc"}, "along_the_path": {"before": {"eV_against_the_top_on_the_structures_mesh": -0.05, "parting_Al1–Cl7_Å": 2.42, "bonded": "Al to 2 Al and 1 Sc; Br to 1 Sc; Cl to 1 Al and 1 Sc"}, "top": {"eV_against_the_top_on_the_structures_mesh": 0.0, "parting_Al1–Cl7_Å": 2.85, "bonded": "Al to 2 Al and 1 Sc; Br to 1 Sc; Cl to 1 Al and 1 Sc"}, "after": {"eV_against_the_top_on_the_structures_mesh": -0.04, "parting_Al1–Cl7_Å": 3.38, "bonded": "Al to 2 Al and 1 Sc; Br to 1 Sc; Cl to 1 Al and 1 Sc"}}, "at_the_top": {"bonds_to_the_slab_Å": {"Al1–Al(s)": [2.65, 2.96], "Al1–Sc(s)": [3.01], "Br2–Sc(s)": [2.79], "Cl7–Sc(s)": [2.54], "Cl7–Al(s)": [2.82]}, "own_bonds_Å": {"Al1–Br2": 2.44, "Al1–C3": 1.96, "C3–H4": 1.1, "C3–H5": 1.1, "C3–H6": 1.1}, "bader_charge_e": -1.06, "bader_charges_e": {"Al1": 1.17, "Br2": -0.78, "C3": -0.7, "H4": 0.01, "H5": 0.01, "H6": 0.01, "Cl7": -0.78}, "work_function_eV": {"clean": 4.43, "with_it": 4.54}, "d_band_centre_of_the_bonded_atoms_when_clean_eV": 1.95, "largest_move_of_a_slab_atom_Å": 0.2, "wavenumbers_cm-1": "29i 33 46 67 85 96 113 130 148 178 219 271 620 646 678 1166 1393 1396 2934 3015 3025", "structure_Å": "Al1 0.00 0.00 2.17; Br2 -1.74 -1.61 2.75; C3 0.39 0.97 3.84; H4 0.75 0.28 4.62; H5 1.14 1.74 3.67; H6 -0.54 1.44 4.20; Cl7 2.82 -0.43 2.01; Sc(s) -1.65 -1.23 -0.02; Al(s) 1.17 -1.34 -0.18; Al(s) -0.23 1.35 -0.09; Sc(s) 4.09 -1.20 -0.06; Al(s) 2.69 1.41 -0.13"}}, "notes": ["No barrier was sought between the gas and its adsorbed state."], "run_times": ["a search for a fragment's poses with the learned potential PET-MAD (71 atoms): 534 s on 16 vCPUs (AMD EPYC).", "a search for a step's saddles with the learned potential PET-MAD (71 atoms): 519 s on 16 vCPUs (AMD EPYC).", "rev-vdW-DF2 search for a saddle and its ends in our DFT code, with the learned potential PET-MAD choosing the steps, 2 runs (71 atoms): 139 to 839 s each on 16 vCPUs (AMD EPYC).", "rev-vdW-DF2 relaxation of a slab in our DFT code (64 atoms): 17 s on 16 vCPUs (AMD EPYC).", "rev-vdW-DF2 single point on a slab in our DFT code, with a search for lower electronic states, 3 runs (64 to 71 atoms): 14 to 205 s each on 16 vCPUs (AMD EPYC).", "r²SCAN+rVV10 single point on a slab in our DFT code, with a search for lower electronic states, 2 runs (64 to 71 atoms): 59 to 82 s each on 16 vCPUs (AMD EPYC).", "optB88-vdW single point on a slab in our DFT code, with a search for lower electronic states, 2 runs (64 to 71 atoms): 23 to 32 s each on 16 vCPUs (AMD EPYC).", "RPBE single point on a slab in our DFT code, with a search for lower electronic states, 2 runs (64 to 71 atoms): 12 to 26 s each on 16 vCPUs (AMD EPYC).", "searches for saddles and their ends with a learned potential, and not DFT (71 atoms): 26 s on one shared H100.", "rev-vdW-DF2 force constants of an adsorbate by finite differences in our DFT code, 2 runs (71 atoms): 152 to 187 s each on 16 vCPUs (AMD EPYC)."]}